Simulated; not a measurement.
{"series": "The ions of IrCl2X2, in the gas", "what_changes": "the ligand X", "about": "These values are gathered from the members' own records, and the series may have further members that aren't given here. A pair of members is compared in the methods that have both. The methods disagree on it if two put it in opposite orders, each by more than any stated margin, and it's otherwise too close to tell if one is within that margin. Signs are counted likewise. A percentage is null where the mean size is within the margin. Agreement between methods doesn't show that they're right.", "quantities": [{"quantity": "the vertical ionisation energy, in eV", "methods_and_checks": ["Single points in PySCF, in a triple-zeta basis with diffuse functions (quadruple zeta for CCSD(T)), on ωB97X-D3(BJ) structures, with a shared spin–orbit shift and, unless the value is vertical, zero-point energy. A member may never have been made. The check that follows covers only the members that are marked as within it. On 24 measured vertical ionisation energies of transition metals' compounds (d⁰ and d¹⁰ halides and oxides, metallocenes and two carbonyls), ωB97M-V is off by a mean of 0.22 eV (2.3%), which passes the limit of 5% that was set beforehand, as do its trends."], "members": [{"member": "IrH2Cl2 (X = H)", "ωB97M-V": 9.63, "PBE0-D3(BJ)": 9.39, "r²SCAN-D4": 9.15, "B2GP-PLYP-D3(BJ)": 9.38, "CCSD(T)": 9.51}, {"member": "IrF2Cl2 (X = F)", "note": "In ωB97M-V, IrF2Cl2⁺ at the neutral's structure is a mixture of spins (⟨S²⟩ is 2.58, against 2.00 for a pure triplet), and no energy is corrected for that. In r²SCAN-D4, IrF2Cl2⁺ at the neutral's structure slid away from the electronic state that it started in.", "ωB97M-V": 11.43, "PBE0-D3(BJ)": 11.25, "r²SCAN-D4": 10.76, "B2GP-PLYP-D3(BJ)": 11.55, "CCSD(T)": 11.36}, {"member": "IrCl2Br2 (X = Br)", "note": "The methods disagree on the spin of IrCl2Br2: the quartet is lower in PBE0-D3(BJ) and r²SCAN-D4, by up to 0.22 eV. The relaxed IrCl2Br2 is taken as the doublet in every method. In ωB97M-V, IrCl2Br2⁺ at the neutral's structure is a mixture of spins (⟨S²⟩ is 0.60, against 0.00 for a pure singlet), and no energy is corrected for that.", "ωB97M-V": 9.48, "PBE0-D3(BJ)": 9.17, "r²SCAN-D4": 8.9, "B2GP-PLYP-D3(BJ)": 9.0, "CCSD(T)": 9.28}], "agreement": {"margin": 0.05, "all methods": {"on_each_member's_sign": {"agree": 3, "disagree": 0}, "on_each_pair's_order": {"agree": 3, "disagree": 0}}, "PBE0-D3(BJ) against ωB97M-V": {"on_each_member's_sign": {"agree": 3, "disagree": 0}, "on_each_pair's_order": {"agree": 3, "disagree": 0}, "mean_difference": -0.243, "mean_absolute_difference_as_percent_of_the_mean_size": 2.4, "mean_absolute_difference_in_changes_between_members_as_percent_of_their_mean_size": 6.7}, "r²SCAN-D4 against ωB97M-V": {"on_each_member's_sign": {"agree": 3, "disagree": 0}, "on_each_pair's_order": {"agree": 3, "disagree": 0}, "mean_difference": -0.577, "mean_absolute_difference_as_percent_of_the_mean_size": 5.7, "mean_absolute_difference_in_changes_between_members_as_percent_of_their_mean_size": 9.7}, "B2GP-PLYP-D3(BJ) against ωB97M-V": {"on_each_member's_sign": {"agree": 3, "disagree": 0}, "on_each_pair's_order": {"agree": 3, "disagree": 0}, "mean_difference": -0.203, "mean_absolute_difference_as_percent_of_the_mean_size": 2.8, "mean_absolute_difference_in_changes_between_members_as_percent_of_their_mean_size": 30.8}, "CCSD(T) against ωB97M-V": {"on_each_member's_sign": {"agree": 3, "disagree": 0}, "on_each_pair's_order": {"agree": 3, "disagree": 0}, "mean_difference": -0.13, "mean_absolute_difference_as_percent_of_the_mean_size": 1.3, "mean_absolute_difference_in_changes_between_members_as_percent_of_their_mean_size": 6.7}}}, {"quantity": "the adiabatic ionisation energy, in eV", "methods_and_checks": ["Single points in PySCF, in a triple-zeta basis with diffuse functions (quadruple zeta for CCSD(T)), on ωB97X-D3(BJ) structures, with a shared spin–orbit shift and, unless the value is vertical, zero-point energy. A member may never have been made. Each ion has the lowest form that any start reached. Other isomers weren't searched for, and may lie lower. The check that follows covers only the members that are marked as within it. On 23 measured adiabatic ionisation energies of transition metals' compounds (small oxides, carbonyls, Cp compounds and three monofluorides), ωB97M-V is off by a mean of 0.22 eV (2.9%), which passes the limit of 5% that was set beforehand, as do its trends."], "members": [{"member": "IrH2Cl2 (X = H)", "ωB97M-V": 9.44, "PBE0-D3(BJ)": 9.21, "r²SCAN-D4": 9.01, "B2GP-PLYP-D3(BJ)": 9.22, "CCSD(T)": 9.36}, {"member": "IrF2Cl2 (X = F)", "note": "The methods disagree on the spin of IrF2Cl2⁺: the triplet is lower in PBE0-D3(BJ) and r²SCAN-D4, by up to 0.06 eV. The relaxed IrF2Cl2⁺ is taken as the singlet in every method.", "ωB97M-V": 10.71, "PBE0-D3(BJ)": 10.65, "r²SCAN-D4": 10.59, "B2GP-PLYP-D3(BJ)": 10.52, "CCSD(T)": 10.68}, {"member": "IrCl2Br2 (X = Br)", "note": "The methods disagree on the spin of IrCl2Br2: the quartet is lower in PBE0-D3(BJ) and r²SCAN-D4, by up to 0.22 eV. The relaxed IrCl2Br2 is taken as the doublet in every method.", "ωB97M-V": 9.17, "PBE0-D3(BJ)": 8.9, "r²SCAN-D4": 8.67, "B2GP-PLYP-D3(BJ)": 8.78, "CCSD(T)": 9.0}], "agreement": {"margin": 0.05, "all methods": {"on_each_member's_sign": {"agree": 3, "disagree": 0}, "on_each_pair's_order": {"agree": 3, "disagree": 0}}, "PBE0-D3(BJ) against ωB97M-V": {"on_each_member's_sign": {"agree": 3, "disagree": 0}, "on_each_pair's_order": {"agree": 3, "disagree": 0}, "mean_difference": -0.187, "mean_absolute_difference_as_percent_of_the_mean_size": 1.9, "mean_absolute_difference_in_changes_between_members_as_percent_of_their_mean_size": 13.6}, "r²SCAN-D4 against ωB97M-V": {"on_each_member's_sign": {"agree": 3, "disagree": 0}, "on_each_pair's_order": {"agree": 3, "disagree": 0}, "mean_difference": -0.35, "mean_absolute_difference_as_percent_of_the_mean_size": 3.6, "mean_absolute_difference_in_changes_between_members_as_percent_of_their_mean_size": 24.7}, "B2GP-PLYP-D3(BJ) against ωB97M-V": {"on_each_member's_sign": {"agree": 3, "disagree": 0}, "on_each_pair's_order": {"agree": 3, "disagree": 0}, "mean_difference": -0.267, "mean_absolute_difference_as_percent_of_the_mean_size": 2.7, "mean_absolute_difference_in_changes_between_members_as_percent_of_their_mean_size": 13.0}, "CCSD(T) against ωB97M-V": {"on_each_member's_sign": {"agree": 3, "disagree": 0}, "on_each_pair's_order": {"agree": 3, "disagree": 0}, "mean_difference": -0.0933, "mean_absolute_difference_as_percent_of_the_mean_size": 1.0, "mean_absolute_difference_in_changes_between_members_as_percent_of_their_mean_size": 9.1}}}, {"quantity": "the adiabatic electron affinity, in eV", "methods_and_checks": ["Single points in PySCF, in a triple-zeta basis with diffuse functions (quadruple zeta for CCSD(T)), on ωB97X-D3(BJ) structures, with a shared spin–orbit shift and, unless the value is vertical, zero-point energy. A member may never have been made. Each ion has the lowest form that any start reached. Other isomers weren't searched for, and may lie lower. The check that follows covers only the members that are marked as within it. On 36 measured adiabatic electron affinities of transition metals' compounds (mostly oxides and carbonyls, with only two halides), ωB97M-V is off by a mean of 0.20 eV (9.8%), which passes the limit of 12% that was set beforehand, as do its trends."], "members": [{"member": "IrH2Cl2 (X = H)", "ωB97M-V": 3.02, "PBE0-D3(BJ)": 2.84, "r²SCAN-D4": 2.73, "B2GP-PLYP-D3(BJ)": 2.97, "CCSD(T)": 3.04}, {"member": "IrF2Cl2 (X = F)", "ωB97M-V": 4.64, "PBE0-D3(BJ)": 4.32, "r²SCAN-D4": 4.04, "B2GP-PLYP-D3(BJ)": 4.45, "CCSD(T)": 4.58}, {"member": "IrCl2Br2 (X = Br)", "note": "The methods disagree on the spin of IrCl2Br2: the quartet is lower in PBE0-D3(BJ) and r²SCAN-D4, by up to 0.22 eV. The relaxed IrCl2Br2 is taken as the doublet in every method. In r²SCAN-D4 the adiabatic affinity is above the vertical detachment energy, by up to 0.18 eV in electronic energy, which a method's own lowest structures and states couldn't give. These are single points on ωB97X-D3(BJ)'s, so at least one of the two values is poor there.", "ωB97M-V": 4.68, "PBE0-D3(BJ)": 4.4, "r²SCAN-D4": 4.28, "B2GP-PLYP-D3(BJ)": 4.3, "CCSD(T)": 4.56}], "agreement": {"margin": 0.05, "all methods": {"on_each_member's_sign": {"agree": 3, "disagree": 0}, "on_each_pair's_order": {"agree": 2, "disagree": 1}}, "PBE0-D3(BJ) against ωB97M-V": {"on_each_member's_sign": {"agree": 3, "disagree": 0}, "on_each_pair's_order": {"agree": 2, "disagree": 0, "too_close_to_tell": 1}, "mean_difference": -0.26, "mean_absolute_difference_as_percent_of_the_mean_size": 6.3, "mean_absolute_difference_in_changes_between_members_as_percent_of_their_mean_size": 8.4}, "r²SCAN-D4 against ωB97M-V": {"on_each_member's_sign": {"agree": 3, "disagree": 0}, "on_each_pair's_order": {"agree": 2, "disagree": 0, "too_close_to_tell": 1}, "mean_difference": -0.43, "mean_absolute_difference_as_percent_of_the_mean_size": 10.5, "mean_absolute_difference_in_changes_between_members_as_percent_of_their_mean_size": 18.7}, "B2GP-PLYP-D3(BJ) against ωB97M-V": {"on_each_member's_sign": {"agree": 3, "disagree": 0}, "on_each_pair's_order": {"agree": 2, "disagree": 0, "too_close_to_tell": 1}, "mean_difference": -0.207, "mean_absolute_difference_as_percent_of_the_mean_size": 5.0, "mean_absolute_difference_in_changes_between_members_as_percent_of_their_mean_size": 19.9}, "CCSD(T) against ωB97M-V": {"on_each_member's_sign": {"agree": 3, "disagree": 0}, "on_each_pair's_order": {"agree": 2, "disagree": 0, "too_close_to_tell": 1}, "mean_difference": -0.0533, "mean_absolute_difference_as_percent_of_the_mean_size": 1.6, "mean_absolute_difference_in_changes_between_members_as_percent_of_their_mean_size": 8.4}}}, {"quantity": "the peak of the total cross section for ionisation by electrons, in Å²", "methods_and_checks": ["The binary-encounter-Bethe (BEB) model, on PySCF's Hartree–Fock orbitals with its threshold moved to DFT's ionisation energy, or on G₀W₀'s levels from ωB97X-D3(BJ). Both have core potentials beyond Ne. On 1 measured peak cross section of a transition metal's compound, BEB on Hartree–Fock's levels is off by 0.30 Å² (2.0%), but that is too few to judge."], "members": [{"member": "IrH2Cl2 (X = H)", "BEB on Hartree–Fock's levels": 11.9, "BEB on G₀W₀'s levels": 14.1}, {"member": "IrF2Cl2 (X = F)", "BEB on Hartree–Fock's levels": 11.4, "BEB on G₀W₀'s levels": 14.0}, {"member": "IrCl2Br2 (X = Br)", "note": "The methods disagree on the spin of IrCl2Br2: the quartet is lower in PBE0-D3(BJ) and r²SCAN-D4, by up to 0.22 eV. The relaxed IrCl2Br2 is taken as the doublet in every method.", "BEB on Hartree–Fock's levels": 17.9, "BEB on G₀W₀'s levels": 21.3}], "agreement": {"BEB on G₀W₀'s levels against BEB on Hartree–Fock's levels": {"on_each_member's_sign": {"agree": 3, "disagree": 0}, "on_each_pair's_order": {"agree": 3, "disagree": 0}, "mean_difference": 2.73, "mean_absolute_difference_as_percent_of_the_mean_size": 19.9, "mean_absolute_difference_in_changes_between_members_as_percent_of_their_mean_size": 18.5}}}, {"quantity": "the mean static electronic polarisability, in Å³", "methods_and_checks": ["ωB97M-V without its VV10 term, in PySCF, with all electrons in x2c-TZVPPall and diffuse functions. The polarisability is the electronic part alone, from the dipole in small static fields. The check that follows covers only the members that are marked as within it. On 16 measured polarisabilities (of hydrides, halides, three metallocenes and OsO4), ωB97M-V is off by a mean of 0.31 Å³ (3.6%), which passes the limit of 6% that was set beforehand, as do its trends."], "members": [{"member": "IrH2Cl2 (X = H)", "ωB97M-V": 10.8}, {"member": "IrF2Cl2 (X = F)", "ωB97M-V": 11.8}, {"member": "IrCl2Br2 (X = Br)", "note": "The methods disagree on the spin of IrCl2Br2: the quartet is lower in PBE0-D3(BJ) and r²SCAN-D4, by up to 0.22 eV. The relaxed IrCl2Br2 is taken as the doublet in every method.", "ωB97M-V": 18.1}]}]}